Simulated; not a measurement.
{"formula": "GaP", "space_group": "F-43m", "property": "relaxed structure and ground state", "method": {"name": "revPBE", "program": "dft", "in_general": "The crystal is relaxed with density functional theory in a plane-wave PAW code, using revPBE, a GGA functional, with spin. DFT starts from a learned potential's guess (PET-MAD or PET-OMat) where that lies near the starting structure, and from the starting structure too where the guess goes far. A few collinear magnetic orders are tried wherever a moment survives, and the relaxation keeps the starting symmetry unless such an order lowers it. All this is at 0 K, for perfectly ordered crystals, without zero-point energy, spin–orbit coupling, a Hubbard U or long-range dispersion forces."}, "values": {"volume_Å3_per_atom": 21.27, "density_g_per_cm3": 3.93, "formation_energy_eV_per_atom": -0.426, "band_gap_eV": 1.52, "least_direct_gap_eV": 1.52, "magnetic_order": "none"}, "structure": {"cell": {"a": 5.542}, "sites": [["Ga", "4a", 0, 0, 0], ["P", "4c", 0.25, 0.25, 0.25]], "relaxed_in": "revPBE", "starting_structure": "a measured one from the Crystallography Open Database", "before_relaxation": {"space_group": "F-43m", "cell": {"a": 5.45}, "sites": [["Ga", "4a", 0, 0, 0], ["P", "4c", 0.25, 0.25, 0.25]]}}, "measured": ["Measured at an unlisted temperature: a = 5.450 Å (Wyckoff, Crystal Structures, volume 1, 1963; COD 9008846). The relaxed volume is 5.2% larger."], "notes_on_the_results": {"notes": ["Relaxed GaP: space group F-43m, 2 atoms in the primitive cell, 21.27 Å³ per atom, 3.93 g/cm³", "Neighbours: Ga has 4 P at 2.40 Å [GaP₄ tetrahedron]. P has 4 Ga at 2.40 Å. The shortest Ga–Ga distance is 3.92 Å.", "Formation energy: −0.426 eV per atom, from α-Ga (space group Cmce) and black P (space group Cmce; measured enthalpies start from red P or else from white P, which lies higher).", "Magnetism: no moments survive from a start with parallel spins.", "Band gap (revPBE): 1.52 eV, direct, at Γ."]}, "run_times": {"this_calculation": ["revPBE single point, 2 runs (2 atoms): 1 s (6×6×6 k-mesh, spin-polarised) and 1 s (1,024 k-points) on 4 vCPUs (Intel Xeon).", "revPBE relaxation (2 atoms, 6×6×6 k-mesh, 5 steps): 3 s on 4 vCPUs (Intel Xeon).", "revPBE single point with band energies, 2 runs (2 atoms, 6×6×6 k-mesh): 1 s (bands at 68 k-points) and 1 s (bands at 8 k-points) on 4 vCPUs (Intel Xeon).", "Together these used 28 vCPU-seconds."]}}